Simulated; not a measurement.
{"formula": "BaSn2Te3", "space_group": "C2/c", "property": "effective masses", "method": {"name": "r²SCAN+rVV10 without spin–orbit coupling or phonons, as the bare bands' conductivity masses, averaged over each edge's carriers at 300 K", "program": "The DFT code and BoltzTraP2 26.3.1", "known_error": "In our tests against HSE06 with spin–orbit coupling, r²SCAN's mean masses were 8% off for the electrons of 12 semiconductors and 13% off for the holes of nine, which were mostly too light."}, "notes": ["A carrier's mass is the harmonic mean over directions.", "The distance to the next band is the least at one k-point, among the states within 0.1 eV of the edge.", "Spin–orbit coupling on its heavy atoms can change the masses markedly.", "Coordinates of k are in the reciprocal axes of the conventional cell.", "The remaining notes are on the crystal's structure and ground state.", "Without spin–orbit coupling, a narrow gap in r²SCAN+rVV10 of a compound of Sb, Te, Hg or Tl can be too wide as well as too narrow.", "With spin–orbit coupling a gap in r²SCAN+rVV10 is usually too narrow, so it needn't be nearer the real one than the gap without."], "structure": {"cell": {"a": 14.81, "b": 6.715, "c": 9.277, "beta": 108.31}, "sites": [["Ba", "4e", 0, 0.0005, 0.25], ["Sn", "8f", 0.1631, 0.4735, 0.5821], ["Te", "4e", 0, 0.5001, 0.25], ["Te", "8f", 0.1809, 0.0252, 0.592]], "relaxed_in": "r²SCAN+rVV10", "starting_structure": "a calculated one from the Alexandria database"}, "values": {"electron_mass_mₑ": 0.36, "electron_masses_by_direction_mₑ": {"along b": 0.14, "at 5° from c": 1.1, "at 5° from the normal to the bc plane": 2.3}, "electron_density_of_states_mass_mₑ": 1.4, "effective_density_of_conduction_states_at_300_K_per_cm3": 4e+19, "conduction_bottom_at": "near k = (0.03, 0.55, 0.02)", "distance_to_the_next_conduction_band_eV": 0.11, "hole_mass_mₑ": 0.37, "hole_masses_by_direction_mₑ": {"at 5° from the normal to the ab plane": 0.31, "along b": 0.35, "at 5° from a": 0.52}, "hole_density_of_states_mass_mₑ": 0.53, "effective_density_of_valence_states_at_300_K_per_cm3": 9.8e+18, "valence_top_at": "near k = (0, 0.57, 0)", "distance_to_the_next_valence_band_eV": 0.07}, "ground_state": {"method": "r²SCAN+rVV10", "program": "dft", "energy_above_hull_meV_per_atom": 62, "magnetic_order": "none"}, "run_times": {"this_property": ["r²SCAN+rVV10 single point with band energies, 6 runs (12 atoms, 30 k-points): from 10 s (bands at 40 k-points) to 60 s (bands at 320 k-points) on 16 vCPUs, summing to 3.6 min.", "r²SCAN+rVV10 single point with band energies (12 atoms, 30 k-points, bands at 1 k-point): 15 s on 4 vCPUs (Intel Xeon).", "BoltzTraP2, band interpolation and Boltzmann transport (12 atoms, 6 bands, 787 irreducible k-points): 22 s on 4 vCPUs (Intel Xeon).", "Together these used 60 vCPU-minutes."]}}